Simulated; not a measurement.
{"formula": "RbC8", "space_group": "Fddd", "property": "the elastic constants, and the bulk, shear and Young's moduli, in a hybrid", "method": {"name": "small strains in a hybrid, starting from the crystal as relaxed in r²SCAN0", "program": "dft", "run_in": "r²SCAN0", "as_run": ["The DFT code strained the relaxed crystal in r²SCAN0. Its stresses are corrected for a coarse k-mesh by runs of r²SCAN. r²SCAN has next to no gap there, so a second coarse mesh checks that correction. With unscreened exchange a metal's shear constants may be further off."], "by_quantity": ["bulk modulus: r²SCAN0, Hill's mean"], "in_general": "The crystal is strained slightly along each independent direction, in the hybrid that relaxed it and its own magnetic order. Each cell's atoms are relaxed on a coarse k-mesh, and r²SCAN's change of stress on a fine one corrects for that, except in a magnetic or correlated insulator, or where a strain nearly closes r²SCAN's gap. The moduli are Hill's means at 0 K. The DFT code relaxes the crystal and each strained cell's atoms, and gives the stresses. Our own scripts combine them and fit the constants.", "caveats": ["Those differ slightly, which adds to the error of any difference between the runs, and can by itself fail a check."]}, "notes": ["The DFT code strained the relaxed crystal in r²SCAN0. Its stresses are corrected for a coarse k-mesh by runs of r²SCAN. r²SCAN has next to no gap there, so a second coarse mesh checks that correction. With unscreened exchange a metal's shear constants may be further off."], "caution": "Some of these results are doubtful; see the notes after them.", "structure": {"origin_choice": 2, "cell": {"a": 4.927, "b": 8.532, "c": 22.578}, "sites": [["Rb", "8a", 0.125, 0.125, 0.125], ["C", "32h", 0.1244, 0.2919, 0], ["C", "32h", 0.1243, 0.2919, 0.5011]], "relaxed_in": "r²SCAN0", "starting_structure": "a calculated one from the Alexandria database"}, "values": {"bulk_modulus_in_GPa": 107, "shear_modulus_in_GPa": 76, "Young's_modulus_in_GPa": 185}, "notes_on_the_results": {"notes": ["Elastic constants in GPa (atoms relaxed under strains of about 2%, x along a and y in the plane of a and b): C₁₁ = 648, C₁₂ = 75.4, C₁₃ = 14.4, C₂₂ = 649, C₂₃ = 13.0, C₃₃ = 44.9, C₄₄ = 5.3, C₅₅ = 4.6, C₆₆ = 286.", "A polycrystal, by Hill's mean: bulk modulus 107 GPa, shear modulus 76.5 GPa, Young's modulus 185 GPa, Poisson's ratio 0.21. The crystal is so anisotropic that the mean is only a rough guide, since Reuss's and Voigt's bounds put the bulk modulus between 42.3 and 172 GPa and the shear modulus between 11.2 and 142 GPa.", "With 96 k-points on the coarse mesh in place of 75, the bulk and shear moduli are 110 and 78.5 GPa, and single strains' stiffnesses move by up to 19%.", "Held at r²SCAN0's lattice and not its own, and with its atoms relaxed, r²SCAN gives a bulk modulus of 110 GPa and a shear modulus of 72.9 GPa."], "on_the_method": {"caveats": ["With 96 k-points on the coarse mesh in place of 75, the bulk and shear moduli are 110 and 78.5 GPa, and single strains' stiffnesses move by up to 19%."]}}, "run_times": {"this_calculation": ["r²SCAN relaxation in a fixed cell for the elastic constants, 7 runs (18 atoms, 12×12×12 k-mesh): from 55 s to 3.7 min (both of those: 5 steps) on 16 vCPUs, summing to 15 min.", "r²SCAN0 relaxation in a fixed cell for the elastic constants, 6 runs (18 atoms, 75 k-points): from 6.2 min (6 steps) to 12 min (16 steps) on 16 vCPUs (AMD EPYC), summing to 48 min.", "r²SCAN single point for the elastic constants, 12 runs (18 atoms): from 7 s (75 k-points) to 13 s (96 k-points) on 4 vCPUs (Intel Xeon), summing to 2.1 min.", "r²SCAN single point for the elastic constants, 6 runs (18 atoms, 12×12×12 k-mesh): 24 to 42 s each on 16 vCPUs, summing to 3.5 min.", "r²SCAN0 single point for the elastic constants, 6 runs (18 atoms, 96 k-points): 2.0 to 24 min each on 16 vCPUs, summing to 38 min.", "Together these used 28 vCPU-hours."]}}